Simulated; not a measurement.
{"formula": "TlHgCl3", "space_group": "Pnma", "property": "relaxed structure and ground state", "method": {"name": "B3LYP", "program": "dft", "in_general": "The crystal is relaxed with density functional theory in a plane-wave PAW code, using B3LYP, a hybrid functional that was fitted to molecules, with a fifth of exact exchange, with spin. DFT starts from a learned potential's guess (PET-MAD or PET-OMat) where that lies near the starting structure, and from the starting structure too where the guess goes far. A few collinear magnetic orders are tried wherever a moment survives, and the relaxation keeps the starting symmetry unless such an order lowers it. All this is at 0 K, for perfectly ordered crystals, without zero-point energy, spin–orbit coupling, a Hubbard U or long-range dispersion forces. Here r²SCAN relaxes each crystal first and searches its magnetic orders. B3LYP then relaxes it again on a coarser k-mesh, and its energy is corrected to the usual mesh by the change that r²SCAN shows between the two. In HSE06, where we tested it, that leaves an error of about 2 meV per atom in an insulator, and up to 20 in a metal. Where both functionals give a crystal no moments and a gap of over 0.15 eV, and r²SCAN shows that the coarser mesh displaces its structure, that is corrected in the same way.", "caveats": ["Spin–orbit coupling, which is left out, may narrow this gap. In our tests on 202 insulators with thallium, pooled over methods from PBE and r²SCAN to hybrids and G₀W₀, it took 0.15 eV off the gap in the median, and up to 1.0."]}, "structure": {"cell": {"a": 10.462, "b": 4.635, "c": 14.657}, "sites": [["Tl", "4c", 0.0064, 0.25, 0.1445], ["Hg", "4c", 0.3311, 0.25, 0.9687], ["Cl", "4c", 0.2348, 0.25, 0.8234], ["Cl", "4c", 0.3467, 0.25, 0.5315], ["Cl", "4c", 0.4551, 0.25, 0.1028]], "relaxed_in": "B3LYP", "starting_structure": "a calculated one from the Materials Project", "before_relaxation": {"space_group": "Pnma", "cell": {"a": 9.248, "b": 4.37, "c": 14.073}, "sites": [["Tl", "4c", 0.048, 0.25, 0.1662], ["Hg", "4c", 0.3273, 0.25, 0.9534], ["Cl", "4c", 0.2277, 0.25, 0.7953], ["Cl", "4c", 0.3445, 0.25, 0.5162], ["Cl", "4c", 0.4571, 0.25, 0.1034]]}}, "values": {"volume_Å3_per_atom": 35.54, "density_g_per_cm3": 4.78, "formation_energy_eV_per_atom": -0.889, "band_gap_eV": 4.31, "least_direct_gap_eV": 4.33, "magnetic_order": "none"}, "notes_on_the_results": {"notes": ["Relaxed TlHgCl₃: space group Pnma, 20 atoms in the primitive cell, 35.54 Å³ per atom, 4.78 g/cm³", "Neighbours: Tl has 5 Cl (1 at 3.07, 2 at 3.24 and 2 at 3.46 Å) [1 more Cl at 3.74 Å]. Hg has 4 Cl (1 at 2.35, 1 at 2.36 and 2 at 3.11 Å, the nearest two 172° apart) [HgCl₄, with angles of 91, 95, 96 and 172°; 2 more Cl at 3.39 Å]. Cl1 has 1 Hg at 2.36 Å and 2 Tl at 3.46 Å. Cl2 has 3 Tl (1 at 3.07 and 2 at 3.24 Å) and 2 Hg at 3.11 Å. Cl3 has 1 Hg at 2.35 Å.", "The strongest bonds, judged by their lengths, form chains, and the shortest contact between those is Hg–Cl at 3.39 Å.", "Formation energy: −0.889 eV per atom, from hcp Tl (space group P6_3/mmc), solid Hg (space group R-3m) and Cl₂ molecules.", "Magnetism: no moments.", "r²SCAN had relaxed the crystal to 28.53 Å³ per atom.", "Band gap (B3LYP): 4.31 eV, indirect, from Γ to the zone-boundary point k = (0.5, 0, 0.5). The least direct gap is 4.33 eV, at the zone-boundary point k = (0.5, 0, 0.5). Spin–orbit coupling, which is left out, may narrow this gap. In our tests on 202 insulators with thallium, pooled over methods from PBE and r²SCAN to hybrids and G₀W₀, it took 0.15 eV off the gap in the median, and up to 1.0. On this structure r²SCAN's gap is 3.28 eV, from a point near k = (0.22, 0, 0) to the zone-boundary point k = (0.5, 0, 0.5), and its least direct gap is 3.30 eV. Here k is in the reciprocal axes of the conventional cell."]}, "run_times": {"this_calculation": ["r²SCAN single point, 3 runs (20 atoms): from 6 s (6 k-points) to 18 s (60 k-points) on 4 vCPUs (AMD EPYC), summing to 39 s.", "r²SCAN relaxation, 2 runs (20 atoms): 16 s (72 k-points, 2 steps) and 20 s (16 k-points, 10 steps) on 16 vCPUs (Intel Xeon).", "B3LYP relaxation, 2 runs (20 atoms, 6 k-points): 32 s (2 steps) and 1.9 min (11 steps) on 16 vCPUs (AMD EPYC).", "r²SCAN single point with band energies, 2 runs (20 atoms, 16 k-points): 15 s (bands at 19 k-points) and 16 s (bands at 38 k-points) on 16 vCPUs (AMD EPYC).", "B3LYP single point with band energies (20 atoms, 8 k-points, bands at 2 k-points): 15 s on 32 vCPUs (AMD EPYC).", "Together these used 68 vCPU-minutes."]}}